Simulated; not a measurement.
{"formula": "MoNiIr2", "space_group": "I4/mmm", "property": "magnetic ground state among collinear orders", "method": {"name": "r²SCAN", "program": "dft", "known_error": "On metals of V to Ni other than oxides and halides in our tests, it told rightly whether a magnet has a net moment or is an antiferromagnet in 82 of 96, made strong magnets' net moments 14% too large on average, and gave moments to 13 of 22 that have no magnetic order. Its competing phases and elements may have used any of our builds. Put on one zero, their energies agreed within 0.13 meV per atom in nine of ten, but about one magnetic run in fifty ended in another state."}, "notes": ["The moments are spins alone, and a site's is that within a sphere whose radius is about 0.4 of its atom's shortest bond.", "The values with spin–orbit coupling rest on a further run, with no atom moved and the spins started along c. All the others leave it out.", "Moments that are too large can reverse the polarisation's sign, as they do in iron.", "In our tests r²SCAN made most magnetic metals' net moments too large, a few by over half. A weak moment can be several times too large, and even a large one may not be real."], "caution": "Some of these results are doubtful; see the notes after them.", "values": {"magnetic_order": "ferromagnetic", "kind_of_order_is_decided_in_this_method": false, "net_moment_μB_per_formula_unit": 0.24, "magnetisation_T": 0.051, "site_moments_μB": {"Mo": -0.04, "Ni": 0.19, "Ir": 0.05}, "spin_polarisation_at_fermi_level_percent": -10, "with_spin_orbit": {"sizes_of_spin_moments_μB": {"Ni": 0.0}, "net_spin_moment_μB_per_formula_unit": 0.0}, "without_it_on_the_same_k_points": {"sizes_of_spin_moments_μB": {"Ni": 0.21}, "net_spin_moment_μB_per_formula_unit": 0.27}, "list_of_orders": [{"order": "parallel spins", "energy_meV_per_magnetic_atom": 0}, {"order": "no moments", "energy_meV_per_magnetic_atom": 1.9}]}, "structure": {"cell": {"a": 3.839, "c": 7.406}, "sites": [["Mo", "2a", 0, 0, 0], ["Ni", "2b", 0, 0, 0.5], ["Ir", "4d", 0, 0.5, 0.25]], "relaxed_in": "r²SCAN", "starting_structure": "a calculated one from the Alexandria database"}, "ground_state": {"method": "r²SCAN", "program": "dft", "energy_above_hull_meV_per_atom": 50}, "notes_on_the_results": {"notes": ["By their coarse meshes of k-points, the list's energies can be several meV off.", "The polarisation is averaged over about 0.1 eV, and is negative since it favours the minority spin.", "The magnetic order is undecided, since the lowest states are too close to rank with confidence. The values are for one of them. DFT often gives a metal weak moments that the real one lacks, so this one's may not be real.", "This is the lowest state found from five collinear starts. The list's distances and energies, per Ni, are from rougher runs with fewer k-points, on the structure relaxed from parallel spins. With the two compared states relaxed and with the full k-points, the best other state lies 0.8 meV per Ni higher.", "Its states at the Fermi level have no value with spin–orbit coupling, since the ground state and the further runs with it and without it don't all have the same net moment, which may or may not be the coupling's doing.", "The moments vanish in a run with spin–orbit coupling, so the magnetic order that is given may exist only without it."]}}